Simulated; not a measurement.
{"formula": "PbGaNpO5", "space_group": "C2/c", "property": "magnetic ground state among collinear orders", "method": {"name": "r²SCAN", "program": "dft", "known_error": "On compounds of Ce, Yb and the actinides in our tests, it told rightly whether a magnet has a net moment or is an antiferromagnet in 29 of 41, and gave moments to 30 of 43 that have no magnetic order."}, "notes": ["The moments are spins alone, and a site's is that within a sphere whose radius is about 0.4 of its atom's shortest bond.", "A label such as O1 counts that element's sites, in the structure's order.", "The values with spin–orbit coupling rest on a further run, with no atom moved and the spins started along c. All the others leave it out. A small change in an actinide's spin doesn't show that the coupling matters little.", "A partly filled 5f shell has several states in r²SCAN, and a calculation can end in one that is up to 0.1 eV per atom above the lowest, with another gap and another ranking of the magnetic orders.", "The moments on neptunium are the spins alone, without the orbital moment, which opposes the spin and is usually as large or larger. The real moments on neptunium, and their order, may be quite different, or they may vanish.", "r²SCAN puts the filled 5f levels of neptunium too high and the empty ones too low, so the real gap may be much wider than r²SCAN's, as it was by 1.5 to 2 eV in our tests of three dioxides.", "With spin–orbit coupling a gap in r²SCAN is usually too narrow, so it needn't be nearer the real one than the gap without."], "caution": "Some of these results are doubtful; see the notes after them.", "values": {"magnetic_order": "ferromagnetic", "kind_of_order_is_decided_in_this_method": false, "net_moment_μB_per_formula_unit": 2.0, "magnetisation_T": 0.19, "site_moments_μB": {"Np": 1.78, "O1": -0.06, "O3": -0.06}, "with_spin_orbit": {"sizes_of_spin_moments_μB": {"Np": 1.65}, "net_spin_moment_μB_per_formula_unit": 1.88}, "without_it_on_the_same_k_points": {"sizes_of_spin_moments_μB": {"Np": 1.78}, "net_spin_moment_μB_per_formula_unit": 2.0}, "list_of_orders": [{"order": "parallel spins", "energy_meV_per_magnetic_atom": 0}, {"order": "spins opposed in none of the Np–Np pairs at 3.94 Å and half at 6.03 Å", "energy_meV_per_magnetic_atom": 0.5}, {"order": "spins opposed in none of the Np–Np pairs at 3.94 Å and all at 6.03 Å", "energy_meV_per_magnetic_atom": 1.1}, {"order": "spins opposed in half of the Np–Np pairs at 3.94 Å and none at 6.03 Å", "energy_meV_per_magnetic_atom": 1.5}, {"order": "spins opposed in all of the Np–Np pairs at 3.94 Å and none at 6.03 Å", "energy_meV_per_magnetic_atom": 2.3}]}, "structure": {"cell": {"a": 7.076, "b": 9.765, "c": 7.887, "beta": 114.38}, "sites": [["Pb", "4e", 0, 0.3222, 0.25], ["Ga", "4e", 0, 0.6846, 0.25], ["Np", "4a", 0, 0, 0], ["O", "4e", 0, 0.0795, 0.25], ["O", "8f", 0.1048, 0.2105, 0.6142], ["O", "8f", 0.1958, 0.4367, 0.9105]], "relaxed_in": "r²SCAN", "starting_structure": "a calculated one from the Alexandria database"}, "ground_state": {"method": "r²SCAN", "program": "dft", "energy_above_hull_meV_per_atom": 63}, "notes_on_the_results": {"notes": ["By their coarse meshes of k-points, the list's energies can be several meV off.", "The magnetic order is undecided, since the lowest states are too close to rank with confidence. One of them has opposed spins and no net moment, and the values are for another.", "This is the lowest state found from nine collinear starts. The list's distances and energies, per Np, are from rougher runs with fewer k-points, on the structure relaxed from parallel spins. With the full k-points, and relaxed only where that promised a gain, the best other state lies 0.5 meV per Np higher. The gap depends on the order: in r²SCAN and on the same k-points, another state, with opposed spins and no net moment, has a gap that is 0.07 eV wider. In the rougher runs, an opposed order at +2.6 meV per Np has a gap in r²SCAN that is 0.28 eV wider than parallel spins'. The list leaves out further states, from +2.5 up."]}}